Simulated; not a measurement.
{"formula": "Cu2CdSnS4", "space_group": "Pmn2_1", "property": "point defect", "of": {"defect": "interstitial H"}, "method": {"name": "r²SCAN supercell at one k-point, searched from several starting structures in PBEsol, corrected for its size, and set against HSE06's band edges", "program": "VASP 6.6.1, with our DFT code for the band edges and the permittivity, and pydefect 0.10.1 for the correction", "known_error": "Hydrogen's levels were 0.07 eV from measured ones on average in eight semiconductors; formation energies were 0.5 eV off for Schottky and Frenkel pairs, nearly all in halides, and a like calculation of neutral oxygen vacancies was 0.8 eV off."}, "notes": ["H₂ is taken as no richer than at 1000 K and 1 bar, and all else is at 0 K. Steam and hydrogen's other gaseous compounds are counted only as solids at 0 K, so in a crystal that hydrogen reduces easily the true formation energy is higher.", "The remaining notes are on the crystal's structure and ground state.", "r²SCAN puts Cu's and Ag's filled d levels too high, so such a compound's gap is typically 0.6 to 1.1 eV too narrow, and can close."], "caution": "Some of these results are doubtful; see the notes after them.", "structure": {"cell": {"a": 7.853, "b": 6.719, "c": 6.43}, "sites": [["Cu", "4b", 0.2504, 0.1677, 0], ["Cd", "2a", 0, 0.3335, 0.5015], ["Sn", "2a", 0, 0.6737, 0.9994], ["S", "2a", 0, 0.3235, 0.8981], ["S", "2a", 0, 0.6951, 0.3787], ["S", "4b", 0.257, 0.1477, 0.3573]], "relaxed_in": "r²SCAN", "starting_structure": "a guess, made by putting other elements into a known structure and scaling its cell"}, "values": {"host_band_gap_eV": 1.13, "stable_charges": [1, -1], "further_charges_may_be_stable": true, "transition_levels": [{"charges": "+1/-1", "above_valence_band_eV": 1.02, "below_conduction_band_eV": 0.11}], "formation_energy_with_fermi_level_at_valence_band_top_eV": {"+1": 0.81, "-1": 2.86}, "formation_energy_with_fermi_level_in_mid_gap_eV": 1.38, "growth_for_these_energies": {"favours_the_defect": "most", "chemical_potentials_from_elements_at_0_K_eV": {"H": -0.71}, "in_equilibrium_with": ["H₂ gas at 1000 K and 1 bar"]}}, "ground_state": {"method": "r²SCAN", "program": "our DFT code", "energy_above_hull_meV_per_atom": 9, "magnetic_order": "none"}, "notes_on_the_results": {"notes": ["Charges from +1 to −1 were calculated, in a supercell of 64 atoms whose images lie 12.2 Å apart. There, at one mean-value k-point, away from Γ, VASP relaxed twelve defect structures with PBEsol, and then, with r²SCAN, the best at each charge that the defect held. A relaxation stops, often at its first step in the second functional, once it is predicted to gain under 4 meV more in the first or 8 meV in the second, and that gain is counted. One that runs out of steps may have up to 50 meV left. The size correction (after Kumagai and Oba) uses a static permittivity of 10.8 to 11.8 by axis, from our DFT code's perturbation theory with r²SCAN. That functional gives this crystal a direct gap of only 0.33 eV, so the permittivity is a rough one, from a coarse k-mesh that avoids the points of high symmetry.", "Aligned by the mean electrostatic potential, HSE06's valence-band top lies 0.66 eV below r²SCAN's, and its conduction-band bottom 0.13 eV above r²SCAN's, whose gap is 0.34 eV with the supercell's settings. These values leave out spin–orbit coupling, which narrows the ground state's gap by 0.02 eV. Unless it is said below, a deep level stays put while those edges move, so its depth changes by that edge's shift.", "The level (+1/−1) takes more than one electron at once, but there the charge 0 lies 0.09 eV higher by a hydrogen-like estimate, so near that a negative U isn't shown.", "At a charge of +1, it has 1 S at 1.39 Å. At a charge of −1, it has 1 Sn at 1.81 Å.", "The level (+1/−1) lies so near the conduction-band bottom that the charge −1 may not be stable. Only its likeliest places were calculated, so a lower one may have been missed. Only the nearest neighbours are listed, so longer bonds may be left out.", "Another form of this crystal is 3 meV per atom lower, so this one may be unstable to a distortion that this supercell can't hold."]}, "run_times": {"this_property": ["Our DFT code, r²SCAN single point (16 atoms, 36 k-points): 21 s on 4 vCPUs (Intel Xeon).", "Our DFT code, HSE06 single point with band energies (16 atoms, 54 k-points, bands at 1 k-point): 5.2 min on 16 vCPUs (Intel Xeon).", "Our DFT code, r²SCAN single point with band energies (16 atoms, 64 k-points, bands at 4 k-points): 25 s on 4 vCPUs (Intel Xeon).", "Our DFT code, r²SCAN DFPT permittivity and Born charges with their ground state (16 atoms, 36 k-points): 6.5 min on 16 vCPUs (Intel Xeon).", "Our DFT code, r²SCAN DFPT Γ-point phonons with their ground state (16 atoms, 36 k-points): 57 min on 16 vCPUs (Intel Xeon).", "pydefect, finite-size charge corrections, 16 runs: 2 to 3 s each on 4 vCPUs, summing to 36 s.", "Its runs, timed or not, include those on the perfect crystal, and any on an element, but not those behind its hull of competing phases."]}}